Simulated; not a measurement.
{"material": "amorphous SiO₂/largely crystalline HfO₂ with an oxide layer of 75% Nd and 25% Sr", "family": "dipole layers between amorphous silica and largely crystalline hafnia", "design": {"dopant": "Nd", "codopant": "Sr", "share": 25}, "added_cations_1e14_per_cm2": {"Nd": 5.44, "Sr": 1.81}, "method": "Learned potentials made this structure. NEP89 quenched the two films, and PET-MAD relaxed them, and then, with every mass set to 25 u, melted the middle of the stack at 5000 K, held it at 3200 K for 4.5 ps, cooled it to 1400 K in 9 ps and then to 100 K, and relaxed it. r²SCAN in our DFT code at 500 eV (PAW, Γ point, dipole correction) then relaxed it for up to 12 steps, towards 0.12 eV/Å. Atoms tagged 0 stayed where the potentials put them, and those tagged 2 moved as one body. The undoped stacks' and crystalline oxides' values were calculated beforehand in our DFT code, with the same PAW files. A threshold shift is the vacuum step of a blank, which is the same stack with a layer of HfO₂, less this stack's. The learned potential is poor for open 4f shells, so it melted La in place of Nd, and only the DFT relaxation tells the two apart. There Nd is trivalent, with its 4f electrons held in the core, so their levels are left out of the gap.", "check_against_measurements": "This method missed its check: for six elements, differences between mean shifts were 0.32 V off, where 0.25 was allowed and predicting no change gives 0.44. That supports a large change's direction, and not its size. The other quantities are unchecked. No measured shift was compared for Nd. Measured with Sr alone, in other stacks: the most negative of five caps of unknown dose (Kirsch et al., Applied Physics Letters, 2008), whose shifts were 0.25 to 0.6 V in size (Sivasubramani et al., VLSI Symposium 2007).", "limits": "There is no silicon channel, gate metal or fixed charge, and the layer was put at the interface by hand. The potentials have no explicit long-range electrostatics. PET-MAD's energies favour large dipoles more than r²SCAN's do, so it probably exaggerates differences between layers. The slab's free faces can set its gap. The melt's height is fixed by an assumed volume for each oxide, which the added thickness mostly repeats.", "note": "This is one small glass. Its step scatters from glass to glass by 0.6 to 1.2 V, depending on the layer, so only the mean of many is a prediction. A state's shares are as our DFT code divides it among the atoms, and another division would give other shares.", "caution": "Some of these results are doubtful; see the notes after them.", "zero_of_the_shifts": "The blank only adds HfO₂ to HfO₂, which should shift nothing, yet its vacuum step lies 0.26 ± 0.05 V from that of the stack with no layer, for an unknown cause. So the zero of these shifts is unsure by about that much, and those from the blank were mostly more negative than the measured ones.", "threshold_shift_of_all_cells_V": {"mean": -0.916, "standard_error": 0.079, "cells": 127, "mean_from_the_stack_with_no_layer": -0.652}, "r2SCAN": {"vacuum_step_hafnia_less_silica_eV": -0.42, "slab_gap_eV": 4.119, "highest_filled_state_shares": {"O": 0.95, "Si": 0.0, "Hf": 0.04, "Nd": 0.0, "Sr": 0.0}, "lowest_empty_state_shares": {"O": 0.55, "Si": 0.04, "Hf": 0.06, "Nd": 0.3, "Sr": 0.05}, "threshold_shift_V": -0.919, "largest_force_left_eV_per_angstrom": 0.839, "dopants": {"Nd": {"effective_coordination_number": 5.44, "oxygen_bond_angstrom": 2.379, "share_of_its_oxygens_on_Si": 0.38, "share_of_its_oxygens_on_Hf": 0.69}, "Sr": {"effective_coordination_number": 5.81, "oxygen_bond_angstrom": 2.557, "share_of_its_oxygens_on_Si": 0.75, "share_of_its_oxygens_on_Hf": 0.33}}, "Si_O_Si_bridges": 42, "oxygens_on_one_Si": 12, "O_O_bonds": 0}, "structure_from_the_learned_potentials": {"cell_angstrom": [10.5, 10.5, 30.0], "elements": "O Si O O O O Si O O O Si O O O Si O O Si O Si O Si O O O Si O Si Si O Si Si O O O O Si O O O O O Si O O O O O Si Si Si Si O O O O O O O O Si O O Si Si Si O O Si O Si O Hf O O O Hf Hf Hf O O O Hf Hf O O O Hf Hf O O Hf O O O O Hf O O Hf Hf Hf O O O O O O Hf O Hf O O O O O Hf O Hf Hf O Hf O Hf O O O O O O Hf O Hf O O O O O Hf Hf O O O O O O Nd Sr Nd O O O O Nd O Nd Sr O Nd O Nd O O", "tags": "1010111101100101101110101000101111011100001000010010101001000001011011002222222111221221121211111221122211222111212121212121212122112212121112111111111111111111111", "positions_angstrom": [[8.602, 0.748, 13.263], [9.276, 6.598, 9.11], [2.702, 0.458, 11.528], [2.996, 5.014, 5.393], [8.316, 3.265, 13.624], [6.303, 9.411, 13.448], [2.589, 5.397, 12.458], [0.299, 10.217, 12.359], [1.563, 6.036, 7.124], [8.696, 6.39, 10.607], [1.31, 1.002, 12.235], [9.256, 2.443, 7.678], [2.486, 1.594, 9.118], [7.31, 2.067, 11.35], [8.118, 1.306, 7.567], [6.682, 9.977, 10.857], [5.908, 2.885, 17.34], [5.619, 5.34, 8.664], [4.922, 1.286, 10.385], [3.436, 0.645, 10.094], [9.276, 5.728, 13.289], [3.418, 9.474, 7.647], [6.908, 0.326, 15.595], [8.483, 7.932, 8.592], [6.109, 1.615, 13.496], [4.455, 5.193, 6.096], [5.246, 6.572, 5.734], [1.819, 4.564, 6.461], [7.625, 2.004, 12.939], [4.248, 5.209, 7.754], [5.871, 0.248, 14.375], [0.695, 3.649, 10.608], [3.675, 3.878, 16.186], [9.748, 4.184, 11.19], [0.328, 7.123, 9.057], [8.519, 8.777, 12.274], [9.43, 9.849, 13.17], [1.924, 4.634, 11.123], [0.644, 3.569, 8.965], [4.739, 2.2, 7.81], [10.146, 8.079, 6.683], [4.772, 8.794, 7.072], [6.923, 8.882, 12.013], [6.522, 4.073, 8.145], [7.016, 1.912, 6.533], [3.622, 9.763, 9.25], [6.17, 6.789, 8.192], [4.332, 10.465, 14.627], [5.922, 2.996, 7.054], [5.887, 7.631, 6.819], [6.538, 1.029, 10.361], [8.675, 8.676, 7.166], [1.561, 1.675, 13.66], [8.685, 10.321, 7.215], [0.751, 2.153, 11.22], [0.257, 4.085, 6.358], [2.465, 3.141, 6.982], [2.258, 6.946, 12.712], [2.119, 8.528, 7.5], [7.323, 1.287, 8.981], [10.026, 3.853, 7.811], [3.101, 0.407, 6.914], [5.366, 3.873, 5.794], [5.725, 5.901, 11.7], [0.922, 7.451, 7.563], [8.77, 5.313, 11.819], [7.103, 5.14, 12.219], [9.201, 5.213, 8.211], [5.252, 4.112, 16.467], [5.429, 5.336, 10.232], [3.167, 1.871, 7.662], [7.318, 8.254, 6.329], [9.736, 2.306, 23.077], [8.381, 9.31, 24.538], [3.13, 5.805, 24.547], [8.381, 5.805, 24.539], [9.749, 5.804, 23.07], [7.079, 4.053, 24.176], [9.748, 9.307, 23.069], [4.254, 7.483, 18.883], [4.214, 4.162, 19.024], [7.368, 1.878, 19.339], [1.834, 7.555, 24.177], [7.086, 7.556, 24.169], [9.398, 5.722, 20.966], [8.322, 0.57, 22.587], [5.931, 2.308, 24.605], [0.633, 2.288, 18.653], [8.555, 7.38, 20.225], [3.072, 4.048, 22.596], [8.494, 4.071, 16.122], [1.826, 0.558, 24.184], [0.554, 5.313, 16.357], [4.236, 9.312, 20.98], [4.338, 5.821, 20.989], [6.282, 6.799, 14.543], [5.64, 9.193, 19.339], [0.678, 2.306, 24.607], [5.601, 4.053, 22.792], [5.439, 2.455, 19.318], [2.736, 4.094, 20.4], [4.496, 5.806, 23.075], [0.353, 4.053, 22.794], [5.941, 5.811, 24.597], [1.933, 5.976, 19.988], [0.078, 2.127, 16.639], [3.085, 7.558, 22.593], [5.6, 0.56, 22.793], [4.484, 2.307, 23.084], [1.855, 9.15, 20.192], [2.953, 0.541, 20.349], [8.643, 6.511, 15.845], [5.942, 9.304, 24.599], [6.916, 9.082, 17.853], [5.611, 7.557, 22.781], [6.425, 4.061, 20.266], [7.079, 0.558, 24.176], [6.561, 7.429, 20.149], [4.496, 9.307, 23.077], [9.349, 5.453, 17.45], [3.122, 2.309, 24.565], [3.05, 7.516, 20.531], [8.323, 4.047, 22.588], [8.414, 4.009, 20.36], [0.689, 5.809, 24.601], [1.884, 0.668, 18.561], [3.13, 9.309, 24.549], [4.616, 0.553, 19.049], [0.352, 0.56, 22.794], [3.071, 0.569, 22.598], [5.694, 5.765, 19.305], [1.733, 3.882, 18.547], [1.828, 4.053, 24.183], [8.373, 2.308, 24.556], [9.44, 2.326, 20.971], [0.363, 7.556, 22.784], [4.215, 2.3, 20.94], [8.336, 7.558, 22.583], [8.506, 0.527, 20.451], [7.569, 5.192, 14.598], [9.52, 9.189, 20.702], [0.688, 9.303, 24.6], [9.701, 7.326, 18.476], [7.801, 5.645, 18.914], [9.603, 0.628, 18.699], [5.939, 4.054, 14.995], [7.477, 8.446, 15.83], [3.804, 2.615, 14.114], [0.218, 3.363, 14.797], [2.679, 7.444, 15.688], [9.472, 3.678, 18.634], [5.47, 5.552, 17.224], [6.885, 10.003, 20.565], [2.702, 5.675, 17.328], [9.634, 9.166, 14.606], [8.129, 1.87, 17.041], [0.491, 7.068, 14.51], [1.716, 2.272, 20.525], [0.496, 9.333, 18.445], [4.338, 5.485, 12.484], [4.065, 7.886, 14.121], [6.04, 7.518, 11.724], [2.15, 4.496, 13.715]]}, "structure_after_r2SCAN": {"cell_angstrom": [10.5, 10.5, 30.0], "elements": "O Si O O O O Si O O O Si O O O Si O O Si O Si O Si O O O Si O Si Si O Si Si O O O O Si O O O O O Si O O O O O Si Si Si Si O O O O O O O O Si O O Si Si Si O O Si O Si O Hf O O O Hf Hf Hf O O O Hf Hf O O O Hf Hf O O Hf O O O O Hf O O Hf Hf Hf O O O O O O Hf O Hf O O O O O Hf O Hf Hf O Hf O Hf O O O O O O Hf O Hf O O O O O Hf Hf O O O O O O Nd Sr Nd O O O O Nd O Nd Sr O Nd O Nd O O", "tags": "1010111101100101101110101000101111011100001000010010101001000001011011002222222111221221121211111221122211222111212121212121212122112212121112111111111111111111111", "positions_angstrom": [[8.687, 0.521, 13.224], [9.276, 6.598, 9.11], [2.723, 0.47, 11.523], [2.996, 5.014, 5.393], [8.373, 3.032, 13.568], [6.399, 9.164, 13.422], [2.622, 5.247, 12.513], [0.301, 10.052, 12.135], [1.563, 6.036, 7.124], [8.682, 6.325, 10.586], [1.248, 0.88, 12.157], [9.256, 2.443, 7.678], [2.486, 1.594, 9.118], [7.327, 1.893, 11.37], [8.118, 1.306, 7.567], [6.561, 9.865, 10.804], [5.874, 2.386, 17.17], [5.619, 5.34, 8.664], [4.924, 1.287, 10.37], [3.443, 0.646, 10.087], [9.205, 5.575, 13.254], [3.418, 9.474, 7.647], [7.067, -0.025, 15.571], [8.483, 7.932, 8.592], [6.172, 1.321, 13.521], [4.455, 5.193, 6.096], [5.246, 6.572, 5.734], [1.819, 4.564, 6.461], [7.672, 1.748, 12.94], [4.248, 5.209, 7.754], [5.952, -0.042, 14.411], [0.689, 3.6, 10.61], [3.614, 3.355, 16.024], [9.719, 4.097, 11.134], [0.328, 7.123, 9.057], [8.503, 8.664, 12.036], [9.477, 9.609, 12.992], [1.91, 4.588, 11.133], [0.644, 3.569, 8.965], [4.739, 2.2, 7.81], [10.146, 8.079, 6.683], [4.772, 8.794, 7.072], [6.894, 8.734, 11.913], [6.522, 4.073, 8.145], [7.016, 1.912, 6.533], [3.622, 9.763, 9.25], [6.17, 6.789, 8.192], [4.417, 10.137, 14.662], [5.922, 2.996, 7.054], [5.887, 7.631, 6.819], [6.523, 0.938, 10.343], [8.675, 8.676, 7.166], [1.453, 1.445, 13.63], [8.685, 10.321, 7.215], [0.731, 2.087, 11.187], [0.257, 4.085, 6.358], [2.465, 3.141, 6.982], [2.389, 6.805, 12.87], [2.119, 8.528, 7.5], [7.323, 1.287, 8.981], [10.026, 3.853, 7.811], [3.101, 0.407, 6.914], [5.366, 3.873, 5.794], [5.702, 5.754, 11.708], [0.922, 7.451, 7.563], [8.731, 5.206, 11.765], [7.085, 4.941, 12.13], [9.201, 5.213, 8.211], [5.184, 3.606, 16.311], [5.369, 5.276, 10.211], [3.167, 1.871, 7.662], [7.318, 8.254, 6.329], [9.641, 1.681, 22.908], [8.286, 8.684, 24.369], [3.035, 5.18, 24.378], [8.285, 5.18, 24.37], [9.654, 5.179, 22.901], [6.984, 3.428, 24.008], [9.653, 8.682, 22.9], [4.022, 6.805, 18.719], [4.117, 3.559, 18.856], [7.326, 1.454, 19.269], [1.739, 6.93, 24.008], [6.99, 6.931, 24.0], [9.272, 5.151, 20.808], [8.227, -0.056, 22.418], [5.836, 1.683, 24.436], [0.554, 1.73, 18.554], [8.379, 6.833, 20.149], [2.977, 3.423, 22.427], [8.439, 3.666, 16.041], [1.731, -0.068, 24.016], [0.501, 4.873, 16.346], [4.187, 8.69, 20.772], [4.21, 5.209, 20.831], [6.271, 6.497, 14.403], [5.344, 8.548, 18.93], [0.583, 1.681, 24.438], [5.506, 3.428, 22.624], [5.354, 1.89, 19.137], [2.667, 3.504, 20.249], [4.401, 5.181, 22.906], [0.258, 3.428, 22.625], [5.846, 5.186, 24.428], [1.806, 5.376, 19.794], [-0.012, 1.668, 16.529], [2.99, 6.933, 22.424], [5.505, -0.065, 22.624], [4.389, 1.682, 22.915], [1.763, 8.584, 20.178], [2.88, -0.038, 20.201], [8.587, 6.115, 15.813], [5.847, 8.679, 24.43], [5.9, 8.224, 17.065], [5.516, 6.932, 22.612], [6.278, 3.513, 20.149], [6.984, -0.066, 24.007], [6.403, 6.901, 19.866], [4.401, 8.682, 22.908], [9.266, 4.992, 17.396], [3.027, 1.684, 24.396], [2.913, 6.901, 20.395], [8.228, 3.422, 22.419], [8.276, 3.404, 20.216], [0.594, 5.184, 24.432], [1.757, 0.07, 18.458], [3.035, 8.684, 24.38], [4.482, 0.003, 18.86], [0.257, -0.065, 22.625], [2.976, -0.056, 22.429], [5.59, 5.178, 19.151], [1.683, 3.267, 18.398], [1.732, 3.428, 24.014], [8.278, 1.683, 24.387], [9.422, 1.743, 20.786], [0.268, 6.931, 22.615], [4.166, 1.696, 20.784], [8.241, 6.933, 22.414], [8.44, -0.045, 20.269], [7.524, 4.855, 14.53], [9.457, 8.613, 20.603], [0.593, 8.678, 24.431], [9.455, 6.894, 18.372], [7.694, 5.044, 18.824], [9.457, 0.026, 18.49], [5.895, 3.705, 14.853], [7.525, 8.064, 15.528], [3.753, 2.295, 13.887], [0.154, 3.035, 14.802], [2.584, 7.028, 15.874], [9.42, 3.158, 18.517], [5.34, 5.02, 17.109], [6.951, 9.328, 19.795], [2.678, 5.113, 17.274], [9.696, 8.814, 14.36], [8.135, 1.515, 16.981], [0.528, 6.717, 14.551], [1.662, 1.691, 20.408], [0.37, 8.735, 18.501], [4.349, 5.244, 12.482], [4.08, 7.652, 14.451], [6.045, 7.358, 11.65], [2.082, 4.29, 13.692]]}, "notes_on_the_results": {"known_limit": "Where our DFT code holds a lanthanide's 4f shell in the core, it uses pslibrary's PAW files with an added f projector. That projector was set by agreement with VASP, so a repeat in VASP isn't wholly independent. "}, "run_times": ["melt and quench of 2 cells with the learned potential PET-MAD, 64 runs (163 atoms): 2,033 to 6,012 s each on 4 vCPUs (AMD EPYC, Intel Xeon).", "r²SCAN relaxation in our DFT code, 127 runs (163 atoms): 137 to 803 s each on 16 vCPUs (AMD EPYC, Intel Xeon).", "HSE06 single point in our DFT code, 4 runs (163 atoms): 498 to 912 s each on 16 vCPUs (AMD EPYC, Intel Xeon)."]}